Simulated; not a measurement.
{"formula": "In4IBrCl2", "space_group": "P2/m", "property": "Bader charges", "method": {"name": "r²SCAN+rVV10, with Bader's analysis of the density", "program": "our DFT code", "known_error": "In our tests on over 100 crystals, our DFT code's and VASP's mean charges of an element differed by 0.01 e in the median, and by about 0.3 e at most, in perchlorates, where our DFT code's match a calculation with all the electrons."}, "notes": ["A Bader charge is not an oxidation state: in a salt it's usually smaller, and in an alloy it also counts how the atoms share the space.", "Our own script averages the atoms' charges, and gives any maximum of the density on a bond between two like atoms of a non-metal or metalloid to those atoms.", "The values leave out spin–orbit coupling."], "caution": "The crystal's structure or ground state is in some doubt; see the notes after the results.", "structure": {"cell": {"a": 5.6, "b": 5.692, "c": 9.575, "beta": 125.44}, "sites": [["In", "2m", 0.1498, 0, 0.7221], ["In", "2n", 0.3312, 0.5, 0.2433], ["I", "1a", 0, 0, 0], ["Br", "1f", 0, 0.5, 0.5], ["Cl", "1e", 0.5, 0.5, 0], ["Cl", "1g", 0.5, 0, 0.5]], "relaxed_in": "r²SCAN+rVV10", "starting_structure": "a calculated one from the Alexandria database"}, "values": {"mean_charges_e": {"In": 0.71, "I": -0.59, "Br": -0.7, "Cl": -0.78}, "mean_basin_volumes_Å3": {"In": 28.6, "I": 40.3, "Br": 33.4, "Cl": 30.3}}, "ground_state": {"method": "r²SCAN+rVV10", "program": "our DFT code", "energy_above_hull_meV_per_atom": 74, "magnetic_order": "none"}, "notes_on_the_results": {"notes": ["The remaining notes are on the crystal's structure and ground state.", "The crystal's relaxation moved far from the starting structure.", "At its size, the gap in r²SCAN+rVV10 is typically 20 to 40% too narrow, by our tests, and can be under half the real one."]}, "run_times": {"this_property": ["Our DFT code, r²SCAN+rVV10 single point with Bader charges (8 atoms, 150 k-points): 32 s on 4 vCPUs (Intel Xeon)."]}}